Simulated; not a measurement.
{"stack_from_the_bottom_up": "W(110) | about 7 Å of melt-quenched WO2 | W(110)", "subject": "The electrical resistance and the adhesion of a thin melt-quenched film between two conductors, as at the floor of a via in a chip's wiring.", "method": {"structure": "Plane-wave PAW r²SCAN in our DFT code, at 0 K, with a smooth cutoff centred on 540 eV and no spin–orbit coupling. The slab has 168 atoms and 85 Å², with vacuum beyond it and a dipole correction. Its crystals share one plane lattice, at which each bulk was relaxed along the normal. Each lead's outer planes keep that bulk's spacing, and the upper ones move as one block. The rest was relaxed with 10 k-points in the plane and 0.2 eV of Gaussian smearing, with spin. The samples were first relaxed without spin.", "search": "The film's atoms were placed at random and heated to 4000 K between frozen leads, at a chosen density, on the learned potential PET-MAD-XS. It was cooled at once or within up to 7 ps (with every mass set to 40 u), and then briefly warmed to 700 K with the leads and its thickness free. Of 45 such quenches, PET-MAD picked the lowest that kept both leads whole and were nowhere much ordered, or else the least ordered. r²SCAN relaxed 3, which can order one further, and its lowest is given. So they're small samples of a very fast quench, chosen against order, and neither the film's lowest form nor a deposited film.", "resistance": "Landauer transmission at zero bias between two semi-infinite perfect crystals, from plane-wave PAW DFT in our DFT code, in r²SCAN, PBEsol and LDA, all on one structure. The junction's potential comes from a slab of 288 atoms, with about 15 Å or more of each crystal, k-points that span 38 Å or more, a Gaussian smearing of 0.1 eV and no search for lower electronic states. Each crystal's potential comes from a bulk run of its own. The plane waves fade out smoothly around 540 eV in r²SCAN, 510 eV in PBEsol and 540 eV in LDA. The conductance per area, G, is averaged over the electrons' energies at 300 K, with the atoms at rest, and is summed over 62 inequivalent k-points in r²SCAN, on a fixed mesh of 12×10. With G₁ and G₂ the perfect crystals' ballistic conductances, the specific resistance is 1/G − (1/G₁ + 1/G₂)/2, a formula that takes the arriving electrons' directions to be randomised. G is both spins' sum, as if they mixed freely in the crystals. 1 fΩ m² is 10⁻¹⁵ Ω m².", "adhesion": "The stack is parted at the weakest rigid cut that was found, which may run through the film, along one of its faces or just inside a lead. The rigid work of separation leaves each half's atoms as they were. The potentials ranked 80 partings, and r²SCAN their best. The relaxed work is the same cut's, and is lowered by any energy that the quenched film frees by rearranging, so that cut or another may relax to much less. The whole film is also parted rigidly from each lead, which strips off any of its light atoms that have bonded to that lead, and can leave one with no neighbour. Each half keeps the stack's plane lattice, and for the relaxed work was shaken and relaxed by r²SCAN, with no search for reconstructions. The energies are single points with 20 k-points and 0.15 eV of smearing, extrapolated to none, each with a search for lower electronic states, which tries other magnetic orders in r²SCAN only. PBEsol and RPBE use r²SCAN's structures, scaled evenly to their own mean volume of the two leads."}, "checks_and_errors": {"resistance": "This method missed its lab check. On sharp joins of 27 pairs of elemental metals, the main method differed from the resistances measured in cold, mostly sputtered multilayers by a factor of 1.8 on average, with 16 too high, and several off by over threefold. A magnet counted by a quarter of the sum of its two spins' resistances. Without the 4 pairs that mix most in those samples the mean factor was 1.6. Where two pairs' measurements differ by over 75%, it ordered them rightly 83% of the time. Through a layer of h-BN it was many orders of magnitude under the one measurement, whose transferred sheet may not have been in clean contact. We found no usable measurement for a conducting liner, a residue or a compound's join. As a second code, SIESTA with TBtrans repeated 88 of our smaller junctions in PBEsol, on the same structures and by the same formula. Of those, 53 had a liner or residue, and 81 were drawn at random. It gave no result on 2 more. It hadn't finished 2 more. Our DFT code's whole resistance differed from SIESTA's by a median 1.9%, and by at most 17%.", "adhesion": "Works of adhesion missed our lab check, on 12 similar pairs, nearly all with Cu. Clean cells at 0 K differed from the measurements, most of which were made hot, by 99% of their size on average (10 too high).", "our_tests_of_these_stacks": "In 12 stacks without a quenched film, longer leads with refined k-points moved the resistance by under 4%, but by 9% through graphene, and in eight denser k-points moved the work by under 1%. The other samples show how much the arrangement matters. No wider repeat or slower quench was tried.", "limits": "Each sample is one small periodic patch, whose atoms are at rest. Semilocal functionals can make an oxide or a nitride conduct too well."}, "layers_in_r²SCAN": {"lower W": {"crystal": "bcc", "surface_cells": 12, "principal_strains_in_the_plane_percent": [0.0, 0.0], "strain_along_the_normal_percent": 0.0}, "WO2": {"atoms": {"W": 16, "O": 32}, "atoms_per_nm2": 56.3, "range_of_their_heights_A": 6.42}, "upper W": {"crystal": "bcc", "surface_cells": 12, "principal_strains_in_the_plane_percent": [0.0, 0.0], "strain_along_the_normal_percent": 0.0, "least_angle_between_its_closest_rows_and_those_of_the_crystal_below_deg": 0}}, "resistance": {"by_method": {"r²SCAN": {"specific_resistance_fOhm_m2": 11.6, "conductance_per_fOhm_m2": 0.07806, "perfect_crystal's_ballistic_conductance_per_fOhm_m2": 0.801, "percent_of_channels_reflected": 90.3, "specific_resistance_by_spin_fOhm_m2": {"up": 35.0, "down": 16.9}, "change_in_the_resistance_on_every_other_k_point_percent": -0.4}, "PBEsol": {"specific_resistance_fOhm_m2": 7.71, "conductance_per_fOhm_m2": 0.1131, "perfect_crystal's_ballistic_conductance_per_fOhm_m2": 0.889, "percent_of_channels_reflected": 87.3, "specific_resistance_by_spin_fOhm_m2": {"up": 16.6, "down": 14.4}, "change_in_the_resistance_on_every_other_k_point_percent": -1.6}, "LDA": {"specific_resistance_fOhm_m2": 6.88, "conductance_per_fOhm_m2": 0.1256, "perfect_crystal's_ballistic_conductance_per_fOhm_m2": 0.927, "percent_of_channels_reflected": 86.4, "specific_resistance_by_spin_fOhm_m2": {"up": 13.8, "down": 13.8}, "change_in_the_resistance_on_every_other_k_point_percent": -1.0}}, "range_across_methods_as_percent_of_their_mean": 53.7, "what_it_adds_to_a_via_of_10_by_10_nm_in_r²SCAN_ohm": 116, "spin": "r²SCAN's resistance is with spin, and with moments of up to 0.6 μB at or near the film. Without spin the same structure has 7.89 fΩ m² (32% less). PBEsol kept moments too, so the value without spin needn't be the truer one.", "r²SCAN_without_spin": {"specific_resistance_fOhm_m2": 7.89, "conductance_per_fOhm_m2": 0.1094, "perfect_crystal's_ballistic_conductance_per_fOhm_m2": 0.801, "percent_of_channels_reflected": 86.4, "change_in_the_resistance_on_every_other_k_point_percent": 0.6}}, "adhesion": {"the weakest cut": {"rigid_work_of_separation_J_m2": {"r²SCAN": 2.69, "PBEsol": 2.53, "RPBE": 1.71}, "relaxed_work_of_separation_J_m2": {"r²SCAN": 1.18, "PBEsol": 1.15, "RPBE": 0.3}, "where": "The cut leaves 12 O + 6 W of the film below it and 20 O + 10 W above.", "work_functions_of_the_relaxed_faces_in_r²SCAN_eV": {"lower half": 5.41, "upper half": 5.47}}, "lower W | WO2": {"rigid_work_of_parting_the_whole_film_from_that_lead_J_m2": {"r²SCAN": 6.55, "PBEsol": 6.69, "RPBE": 5.53}}, "WO2 | upper W": {"rigid_work_of_parting_the_whole_film_from_that_lead_J_m2": {"r²SCAN": 6.56, "PBEsol": 6.69, "RPBE": 5.51}}}, "other_samples": [{"r²SCAN_energy_over_the_given_form_J_m2": 0.165, "r²SCAN_specific_resistance_fOhm_m2": 11.9, "r²SCAN_rigid_work_of_separation_J_m2": 2.51, "r²SCAN_relaxed_work_of_separation_J_m2": 1.03, "notes": ["The film is disordered, apart from any layering.", "The cut leaves 12 O + 8 W of the film below it and 20 O + 8 W above.", "As the halves relaxed, 9 of the film's 48 atoms moved by over 0.5 Å, and the furthest went 1.3 Å."]}, {"r²SCAN_energy_over_the_given_form_J_m2": 0.213, "r²SCAN_specific_resistance_fOhm_m2": 31.7, "spin": "Unlike the given form's, its transmission has no moments.", "r²SCAN_rigid_work_of_separation_J_m2": 1.28, "r²SCAN_relaxed_work_of_separation_J_m2": 0.82, "notes": ["The film is disordered, apart from any layering.", "The cut leaves 14 O + 10 W of the film below it and 18 O + 6 W above.", "As the halves relaxed, 1 of the film's 48 atoms moved by over 0.5 Å, and the furthest went 0.7 Å."]}], "bonds_and_charges_in_r²SCAN": {"WO2": {"its_atoms": {"O": {"atoms": 32, "mean_bader_charge_e": -1.15, "mean_hirshfeld_moment_muB": 0.0}, "W": {"atoms": 16, "mean_bader_charge_e": 1.77, "mean_hirshfeld_moment_muB": 0.02}}, "their_neighbours": {"O-O": {"shortest_A": 2.32}, "O-W": {"shortest_A": 1.79, "within_2.53_A": {"for_each_atom": 3.0, "mean_A": 2.05}}, "W-O": {"shortest_A": 1.79, "within_2.53_A": {"for_each_atom": 4.3, "mean_A": 2.03}}, "W-W": {"shortest_A": 2.52, "within_3.48_A": {"for_each_atom": 5.5, "mean_A": 2.94}}}, "the_leads'_atoms_that_it_touches_beyond_that_range": {"W": {"atoms": 24, "mean_bader_charge_e": 0.33, "mean_hirshfeld_moment_muB": 0.0}}}, "the leads' deeper relaxed planes": {"lower W": {"W": {"atoms": 24, "mean_bader_charge_e": 0.02, "mean_hirshfeld_moment_muB": 0.0}}, "upper W": {"W": {"atoms": 24, "mean_bader_charge_e": 0.02, "mean_hirshfeld_moment_muB": 0.0}}}, "net_bader_charge_e_per_nm2": {"lower W": 4.8, "WO2": -9.9, "upper W": 5.1}}, "notes": ["The film is disordered, apart from any layering: in its most ordered slice of 16 heavy atoms, the strongest Bragg peak off the normal has 0.69 of a lattice's amplitude, against 0.64 for random places.", "Of its 32 O atoms, the lower lead bonds to 6 and the upper to 7. So its formula is only what was put in, and its own metal has less O to itself than in bulk WO2.", "As the halves relaxed, 8 of the film's 48 atoms moved by over 0.5 Å, and the furthest went 1.8 Å.", "In LDA: some or all of the moments that the run started with faded.", "The largest moment between the leads is 0.6 μB in r²SCAN, 0.3 μB in PBEsol and 0.0 μB in LDA.", "r²SCAN found moments of up to 0.6 μB in the stack, 0.6 μB in the rigid lower half and 0.7 μB in the rigid upper half, counting the slab's far faces.", "PBEsol found moments of up to 0.3 μB in the stack and 0.3 μB in the rigid upper half, counting the slab's far faces.", "RPBE found moments of up to 0.5 μB in the stack, 0.4 μB in the rigid lower half and 0.5 μB in the rigid upper half, counting the slab's far faces."], "structure": {"about": "The relaxed slab. Its first 24 atoms and its next 24 are perfect crystal, which the lower and the upper lead continue.", "cell_A": [[8.9632, 0.0, 0.0], [-4.4816, 9.507, 0.0], [0.0, 0.0, 41.0]], "atoms_A": [["W", 4.482, 3.169, 8.741], ["W", 6.722, 1.584, 8.741], ["W", 0.0, 0.0, 8.741], ["W", -2.241, 7.922, 8.741], ["W", 0.0, 6.338, 8.741], ["W", 2.241, 4.753, 8.741], ["W", 2.241, 1.584, 8.741], ["W", 4.482, 0.0, 8.741], ["W", 2.241, 7.922, 8.741], ["W", 4.482, 6.338, 8.741], ["W", -2.241, 4.753, 8.741], ["W", 0.0, 3.169, 8.741], ["W", 4.482, 1.584, 6.5], ["W", 6.722, 0.0, 6.5], ["W", 4.482, 7.922, 6.5], ["W", -2.241, 6.338, 6.5], ["W", 0.0, 4.753, 6.5], ["W", 2.241, 3.169, 6.5], ["W", 2.241, 0.0, 6.5], ["W", 0.0, 7.922, 6.5], ["W", 2.241, 6.338, 6.5], ["W", 4.482, 4.753, 6.5], ["W", 6.722, 3.169, 6.5], ["W", 0.0, 1.584, 6.5], ["W", 0.688, 4.06, 31.093], ["W", 2.928, 2.476, 31.093], ["W", 5.169, 0.891, 31.093], ["W", 2.928, 8.814, 31.093], ["W", 5.169, 7.229, 31.093], ["W", -1.553, 5.645, 31.093], ["W", 7.41, 2.476, 31.093], ["W", 0.688, 0.891, 31.093], ["W", -1.553, 8.814, 31.093], ["W", 0.688, 7.229, 31.093], ["W", 2.928, 5.645, 31.093], ["W", 5.169, 4.06, 31.093], ["W", 0.688, 5.645, 33.334], ["W", 2.928, 4.06, 33.334], ["W", 5.169, 2.476, 33.334], ["W", 7.41, 0.891, 33.334], ["W", -3.794, 8.814, 33.334], ["W", -1.553, 7.229, 33.334], ["W", -1.553, 4.06, 33.334], ["W", 0.688, 2.476, 33.334], ["W", 2.928, 0.891, 33.334], ["W", 0.688, 8.814, 33.334], ["W", 2.928, 7.229, 33.334], ["W", 5.169, 5.645, 33.334], ["W", 4.399, 7.956, 15.55], ["W", -2.201, 6.357, 15.324], ["W", -0.068, 4.782, 15.459], ["W", 2.195, 3.121, 15.425], ["W", 4.418, 1.589, 15.378], ["W", 2.121, 9.43, 15.502], ["W", 2.17, 6.254, 15.44], ["W", 4.551, 4.742, 15.433], ["W", 6.739, 3.151, 15.518], ["W", 0.068, 1.687, 15.575], ["W", -2.308, 9.443, 15.453], ["W", -0.009, 7.934, 15.466], ["W", 4.473, 6.34, 13.242], ["W", -2.23, 4.733, 13.203], ["W", -0.022, 3.149, 13.241], ["W", 2.218, 1.579, 13.191], ["W", 4.459, 0.005, 13.177], ["W", 2.235, 7.941, 13.261], ["W", 2.24, 4.77, 13.224], ["W", 4.482, 3.189, 13.214], ["W", 6.718, 1.577, 13.265], ["W", 8.94, -0.006, 13.273], ["W", -2.256, 7.916, 13.206], ["W", 0.012, 6.333, 13.195], ["W", 4.478, 4.755, 10.988], ["W", 6.726, 3.161, 10.989], ["W", -0.012, 1.581, 10.996], ["W", 2.229, 0.001, 10.971], ["W", 0.0, 7.925, 10.984], ["W", 2.244, 6.34, 10.986], ["W", 2.237, 3.165, 10.987], ["W", 4.49, 1.584, 10.981], ["W", 6.725, -0.001, 10.996], ["W", 4.475, 7.928, 10.995], ["W", -2.243, 6.334, 10.981], ["W", 0.008, 4.748, 10.985], ["W", -3.803, 8.764, 24.176], ["W", -1.523, 7.24, 24.405], ["W", 0.612, 5.621, 24.474], ["W", 2.903, 4.114, 24.398], ["W", 5.219, 2.565, 24.448], ["W", 7.458, 0.934, 24.329], ["W", 2.864, 7.198, 24.382], ["W", 5.314, 5.628, 24.258], ["W", -1.448, 4.019, 24.348], ["W", 0.791, 2.448, 24.27], ["W", 2.993, 0.913, 24.436], ["W", 0.718, 8.805, 24.434], ["W", 0.703, 0.882, 26.573], ["W", -1.559, 8.819, 26.635], ["W", 0.674, 7.22, 26.658], ["W", 2.943, 5.666, 26.588], ["W", 5.185, 4.073, 26.602], ["W", 7.453, 2.467, 26.589], ["W", 2.947, 8.82, 26.594], ["W", 5.17, 7.226, 26.576], ["W", -1.569, 5.635, 26.629], ["W", 0.691, 4.041, 26.632], ["W", 2.928, 2.505, 26.624], ["W", 5.191, 0.899, 26.636], ["W", 0.684, 2.468, 28.846], ["W", 2.925, 0.89, 28.85], ["W", 0.691, 8.821, 28.858], ["W", 2.934, 7.229, 28.847], ["W", 5.166, 5.652, 28.839], ["W", -1.555, 4.055, 28.848], ["W", 7.419, 0.886, 28.843], ["W", -3.795, 8.814, 28.836], ["W", -1.56, 7.229, 28.852], ["W", 0.691, 5.641, 28.848], ["W", 2.934, 4.058, 28.853], ["W", 5.179, 2.481, 28.847], ["O", -3.534, 9.063, 22.135], ["W", 0.678, 7.041, 22.201], ["O", 4.843, 7.882, 19.006], ["O", 4.496, 4.022, 23.058], ["O", 0.682, 1.018, 19.325], ["O", -0.046, 8.61, 21.131], ["O", 2.124, 5.713, 23.091], ["W", 7.236, 2.432, 20.685], ["O", -1.128, 2.459, 17.198], ["O", -1.443, 6.097, 18.453], ["O", 1.053, 6.012, 20.581], ["O", 5.316, 2.061, 21.44], ["W", 5.79, 0.241, 22.133], ["O", 4.787, 1.761, 18.786], ["O", 0.88, 8.435, 18.711], ["W", 0.329, 6.8, 17.725], ["O", 3.27, 8.836, 17.123], ["O", 5.663, 3.836, 17.178], ["O", 7.206, 0.876, 19.615], ["O", 0.863, 2.398, 22.325], ["W", -1.6, 9.03, 22.25], ["O", 2.912, 4.697, 16.676], ["O", 2.657, 1.173, 20.967], ["O", 2.345, 6.638, 18.443], ["O", -0.332, 3.47, 19.679], ["W", 1.118, 2.383, 20.48], ["W", 3.815, 3.07, 17.744], ["O", 6.337, 3.775, 19.626], ["W", 3.513, 2.385, 22.242], ["O", 4.36, 7.052, 23.029], ["O", -1.751, 9.162, 18.745], ["O", 0.281, 4.747, 17.481], ["O", -2.749, 6.688, 21.047], ["W", -1.504, 4.118, 18.126], ["O", 2.444, 8.32, 21.237], ["O", 7.499, 1.23, 22.291], ["W", 2.944, 8.479, 19.094], ["O", -1.517, 3.842, 22.189], ["O", 5.227, 6.403, 16.734], ["W", 2.835, 5.548, 20.031], ["O", 4.014, 4.631, 19.042], ["W", -1.672, 5.773, 22.21], ["O", 2.098, 2.937, 18.741], ["W", -2.456, 7.792, 17.568], ["W", 4.349, 7.471, 20.92], ["W", 4.28, 0.314, 17.664], ["W", 1.834, 1.274, 17.705], ["O", 2.532, 3.848, 21.09]]}, "run_times": ["r²SCAN relaxation of a bulk crystal, in our DFT code (1 atoms): 5 s on 8 vCPUs (AMD EPYC).", "r²SCAN relaxation of the bulk crystals on their common plane lattice, in our DFT code (1 atoms): 8 s on 16 vCPUs (AMD EPYC).", "melting and quenching of the film with the learned potentials PET-MAD-XS and PET-MAD (168 atoms): 1,087 s on 16 vCPUs (Intel Xeon).", "r²SCAN relaxation of the stack, in our DFT code, 4 runs (168 atoms): 58 to 99 s each on one H200.", "r²SCAN single point, in our DFT code, 23 runs (60 to 168 atoms): 42 to 236 s each on one H200.", "search for the weakest rigid cut with the learned potentials PET-MAD-XS and PET-MAD, 3 runs (168 atoms): 109 to 179 s each on 16 vCPUs (AMD EPYC, Intel Xeon).", "r²SCAN relaxation of one of the parted halves, in our DFT code, 7 runs (78 to 90 atoms): 17 to 37 s each on one H200.", "PBEsol relaxation of a bulk crystal, in our DFT code (1 atoms): 5 s on 16 vCPUs (AMD EPYC).", "PBEsol single point, in our DFT code, 9 runs (60 to 168 atoms): 19 to 66 s each on one H200.", "RPBE relaxation of a bulk crystal, in our DFT code (1 atoms): 6 s on 16 vCPUs (AMD EPYC).", "RPBE single point, in our DFT code, 9 runs (60 to 168 atoms): 20 to 60 s each on one H200.", "r²SCAN transmission in our DFT code, 3 runs (288 atoms): 164 to 569 s each on one H200.", "PBEsol transmission in our DFT code (288 atoms): 325 s on one H200.", "LDA transmission in our DFT code (288 atoms): 370 s on one H200.", "r²SCAN transmission in our DFT code (288 atoms): 185 s on one H100."]}